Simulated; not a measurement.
{"formula": "Sr8Pt2In", "space_group": "C2/m", "property": "optical response and colour of a metal", "method": {"name": "r²SCAN", "program": "dft", "known_error": "In our tests on 21 metals, its reflectance near 633 nm missed the measured one by 4 percentage points in the median, but by 19 to 28 in copper, TiN and AuAl₂, and in an earlier test by 38 in VN."}, "notes": ["The spectrum is that of independent particles, without local fields or spin–orbit coupling. The free electrons' damping isn't calculated, but taken as 0.1 eV. The transitions between bands are smeared by 0.1 eV, and their lifetimes, which would smooth peaks and dips, are left out.", "A reflectance is a flat surface's at normal incidence, and the colour is that of its mirror reflection in daylight. They and ε are means over polarisations. The film is free-standing and has that mean ε, and the sunlight is AM1.5G. The sphere is far smaller than the wavelength, and a value for a range is a mean over photon energy.", "The lowest plasmon is taken as the first energy at which ε₁ rises through zero with an ε₂ under 2, or under 5 if that zero is sharp. The strongest peak of energy loss can lie far higher. Over 8 eV ε₁ often grazes zero, so the plasmon can be many eV wide, and another zero could have counted. Its energy hasn't been tested against measurement."], "values": {"unscreened_plasma_energy_of_free_electrons_eV": 2.12, "least_unscreened_plasma_energy_over_polarisations_eV": 1.93, "polarisation_of_plasmon_and_onset": "in the direction in which the crystal conducts best", "lowest_plasmon_eV": 8.76, "interband_onset_eV": null, "reflectance_percent": {"450 nm": 43, "550 nm": 51, "633 nm": 57, "650 nm": 58}, "permittivity_at_633_nm": {"ε1": -5.5, "ε2": 9.4}, "interband_ε2": {"0.5 eV": 49, "0.75 eV": 33, "1 eV": 27, "1.25 eV": 22, "1.5 eV": 16, "2 eV": 9.0, "3 eV": 5.1, "5 eV": 3.4}, "plasmonic_quality_−ε1/ε2_at_633_nm": 0.59, "colour_CIELAB": {"L*": 77, "a*": 0, "b*": 9, "C*": 9}, "sunlight_absorbed_by_an_opaque_piece_percent": 44, "daylight_through_a_10_nm_film_percent": 46, "width_of_hyperbolic_range_eV": 0.0, "absorption_of_a_small_sphere_in_water_um2_per_um3": {"400 to 700 nm": 38, "700 to 1350 nm": 7.8}, "mean_interband_ε2_from_800_to_2500_nm": 28}, "structure": {"cell": {"a": 9.785, "b": 14.255, "c": 6.092, "beta": 102.79}, "sites": [["Sr", "4g", 0, 0.2464, 0], ["Sr", "4i", 0.3767, 0, 0.2069], ["Sr", "8j", 0.193, 0.1344, 0.5816], ["Pt", "4h", 0, 0.3139, 0.5], ["In", "2a", 0, 0, 0]], "relaxed_in": "r²SCAN", "starting_structure": "a calculated one from the Alexandria database"}, "ground_state": {"method": "r²SCAN", "program": "dft", "energy_above_hull_meV_per_atom": 87, "magnetic_order": "none"}, "notes_on_the_results": {"notes": ["The free electrons' plasma energy is 2.12 eV (2.3 at 6° from a, 2.2 along b and 1.9 nearly perpendicular to the ab plane). The plasmon is given for light polarised in the direction in which the crystal conducts best. That polarisation's ε₁ first rises through zero at 3.46 eV, but with an ε₂ of 4.0 that is too damped to count as a plasmon. With such a loss a zero counts only if its width is under a fifth of its energy, and this one's width is 2.90 eV. The lowest zero that is sharp, or has little loss, is the plasmon at 8.76 eV.", "For light polarised in the direction in which the crystal conducts best, the ε₂ of the transitions between bands is already over 1 at 0.3 eV, the lowest energy that is looked at, so no onset is given. A clear window, in which it stays under 1 just above the plasmon, is looked for only where the plasmon lies under 5 eV.", "At 633 nm, by axis, ε is −6.9 + 8.4i at 44° from a, −5.7 + 11i at 31° from c and −3.9 + 9.2i along b. Depending on the polarisation, the reflectance runs from 52 to 62%, a contrast of 10 points.", "The absorption of a small sphere of it in water has no strong, clear peak between 0.5 and 5 eV, but rises to 92 μm² per μm³ by 5 eV. The sphere's plasmon needs ε₁ near −3.5 and a small ε₂.", "From 3.44 eV to 4.51 eV, ε₁ is negative for one polarisation and positive for another, and that is the widest of several such stretches. But to count as hyperbolic it has to be larger in size than ε₂ in both, and no such range is 0.05 eV wide. Within that stretch it comes nearest at 3.88 eV, where ε is −1.8 + 4.0i perpendicular to the ab plane and 0.86 + 4.5i along a."]}, "run_times": {"this_property": ["r²SCAN single point with independent-particle optics (11 atoms, 175 k-points, 225 bands, k·p interpolation between the k-points): 2.9 min on 16 vCPUs (Intel Xeon)."]}}